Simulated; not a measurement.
{"formula": "Ba3Hf2O7", "space_group": "I4/mmm", "property": "self-trapping of a carrier as a small polaron", "of": {"carrier": "electron"}, "method": {"name": "r²SCAN supercell at one k-point, searched from several distortions in PBEsol, with the carrier's self-interaction avoided by taking its energy from an orbital of the distorted, neutral cell and its forces from a run with a twentieth of it", "program": "VASP 6.6.1, with our DFT code for the permittivities", "known_error": "In 34 cases in oxides and halides, of which only three were free holes, it agreed with measurement on whether a carrier traps itself."}, "notes": ["A starting distortion around a single atom was calculated for Hf and Ba, and for no other element.", "Only a few of the crystal's bonds and sites were distorted, so a trap elsewhere isn't ruled out.", "The values leave out spin–orbit coupling.", "The remaining notes are on the crystal's structure and ground state.", "The gap in r²SCAN is typically 20 to 30% too narrow, by our tests."], "structure": {"cell": {"a": 4.174, "c": 21.815}, "sites": [["Ba", "2a", 0, 0, 0], ["Ba", "4e", 0, 0, 0.1861], ["Hf", "4e", 0, 0, 0.4032], ["O", "2b", 0, 0, 0.5], ["O", "4e", 0, 0, 0.3078], ["O", "8g", 0, 0.5, 0.0958]], "relaxed_in": "r²SCAN", "starting_structure": "a calculated one from the Materials Project"}, "values": {"trapping_energy_eV": 0.0}, "ground_state": {"method": "r²SCAN", "program": "our DFT code", "energy_above_hull_meV_per_atom": 0, "magnetic_order": "none"}, "notes_on_the_results": {"notes": ["The supercell has 108 atoms, and its images lie 12.5 Å apart. In that cell, at one mean-value k-point, away from Γ, VASP relaxed four starting distortions with PBEsol, in which none bound the electron, and then the likeliest of them with r²SCAN. In r²SCAN, at that k-point, the undistorted cell's lowest empty orbital is 71% on Ba, 22% on Hf and 7% on O, counting only what lies within spheres about the atoms, which would miss much of it if it is s-like.", "No self-trapped electron was found. From the likeliest starting structure it spread too far to count as localised in both functionals, even when the forces that it exerts on the atoms were artificially increased. So the trapping energy is given as 0. A large polaron, wider than the cell, isn't ruled out."]}, "run_times": {"this_property": ["Our DFT code, r²SCAN single point (12 atoms, 64 k-points): 14 s on 4 vCPUs (AMD EPYC 7R43).", "Our DFT code, r²SCAN DFPT Γ-point phonons, permittivity and Born charges with their ground state (12 atoms, 64 k-points, further k-points of its own for the field's response): 27 s on 16 vCPUs (Intel Xeon).", "pydefect, finite-size charge corrections, 3 runs: 3 to 5 s each on 4 vCPUs (AMD EPYC), summing to 12 s."]}}